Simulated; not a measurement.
{"material": "amorphous Al₀.₈Lu₀.₂O₁.₅ on GaN", "family": "amorphous insulators on GaN and silicon carbide", "design": {"channel": "GaN", "host": "Al", "guest": "Lu", "share": 0.2, "nitrogen": 0}, "what": "one periodic stack of amorphous Al₀.₈Lu₀.₂O₁.₅ and GaN(0001), with two interfaces", "formula": "Al40Ga120Lu10H18N120O84", "method": "Quenched from the melt with the learned potential PET-MAD, and partly relaxed in r²SCAN with the channel's inner planes held. The barriers use this stack's line-up, HSE06 edges for the channel, and dielectric-dependent PBE0 edges for the vibrating glass. The channel is two mirrored halves, whose backs are capped with hydrogen and face each other across a gap.", "check_against_measurements": {"summary": "Barriers for holes were compared with 18 photoemission values from three groups, mostly of simple oxides on GaN. A change of insulator within one group's values was 0.63 eV off, against 1.03 eV for predicting no change, but among the metal oxides alone it was hardly better than predicting no change. Barriers for electrons failed the same check (1.6 eV off, no better than no change), and oxynitrides, the interface's own dipole and the other properties are unchecked.", "properties": {"barrier for holes": {"bar": "missed, with an error in a change of 0.63 eV, where 0.5 was allowed and predicting no change gives 1.03", "least_change_taken_as_resolved": "0.65 eV"}}, "failed": {"barrier for electrons": "an error in a change of 1.63 eV, against a bar of 0.50 and 1.60 for predicting no change"}}, "known_limit": "Against 12 measured cases on GaN and SiC, ten of this method's conduction edges were within about 0.8 eV, as often high as low. MgO's was about 3 eV too low, and that of an oxide of Al and Ti 1.5 eV too high. So a change in the barrier for electrons between insulators was no better than predicting none.", "caveats": ["By our own rule, a cell is partly crystallised if its cations' strongest Bragg peak is over half a perfect crystal's. Glassy ones have 0.15 to 0.4 of it, and some lie between.", "The hybrid's gaps of these glasses can miss those of real films by about 2 eV either way. Silica's is 9.9 eV against a measured 8.9 (Afanas'ev and Stesmans, 2000), and MgO's barriers on GaN are 2.3 eV for holes and 0.1 for electrons, against a measured 1.2 and 2.8 (Supardan and colleagues, 2019)."], "against_photoemission": "This very pair wasn't compared. In the check's Al₂O₃ on GaN, the insulator's conduction edge over the channel's valence edge is 0.13 eV above the median of 3 series of measurements (whose values span 0.8 eV), and the barrier for holes is within 0.1 eV of the median of 2 series of measurements (whose values span 0.8 eV). This design may miss by another amount.", "quench_ps": 13.8, "partly_crystallised": false, "strongest_bragg_peak_of_the_cations": 0.184, "barriers_ev": {"electrons": 2.86, "holes": 0.882}, "r2scan_gap_at_one_k_point_ev": 1.79, "largest_force_left_ev_angstrom": 0.079, "structure_from_learned_potential": {"lattice_angstrom": [[9.567, 5.524, 0.0], [-9.567, 5.524, 0.0], [0.0, 0.0, 45.734]], "sites_fractional": [["Ga", 0.9982, 0.4994, 0.6105], ["Ga", 0.167, 0.8317, 0.6125], ["Ga", 0.9922, 0.9938, 0.6126], ["Ga", 0.1648, 0.3343, 0.6109], ["Ga", 0.3327, 0.6671, 0.6121], ["Ga", 0.3376, 0.1703, 0.6152], ["Ga", 0.501, 0.5017, 0.6115], ["Ga", 0.6662, 0.8361, 0.6153], ["Ga", 0.4963, 0.9983, 0.6129], ["Ga", 0.6687, 0.3338, 0.6134], ["Ga", 0.8389, 0.6645, 0.6139], ["Ga", 0.8337, 0.1638, 0.6101], ["N", 0.1672, 0.6669, 0.5985], ["N", 0.3307, 0.002, 0.5997], ["N", 0.1658, 0.164, 0.6014], ["N", 0.3341, 0.501, 0.5985], ["N", 0.4995, 0.8322, 0.5995], ["N", 0.5019, 0.3342, 0.5995], ["N", 0.6706, 0.6697, 0.6012], ["N", 0.8299, 0.9957, 0.5978], ["N", 0.6654, 0.1663, 0.5996], ["N", 0.8307, 0.4965, 0.5981], ["N", 0.0027, 0.8333, 0.5987], ["N", 0.9989, 0.3332, 0.5977], ["Ga", 0.167, 0.6671, 0.556], ["Ga", 0.3328, 0.0004, 0.5568], ["Ga", 0.1668, 0.1655, 0.5572], ["Ga", 0.3336, 0.5005, 0.5559], ["Ga", 0.5007, 0.8334, 0.5567], ["Ga", 0.5003, 0.3329, 0.5566], ["Ga", 0.6682, 0.6682, 0.5574], ["Ga", 0.8326, 0.9987, 0.5559], ["Ga", 0.6662, 0.1669, 0.5566], ["Ga", 0.8325, 0.4996, 0.556], ["Ga", 0.0004, 0.8331, 0.5564], ["Ga", 0.9998, 0.3333, 0.5555], ["N", 0.0, 0.5, 0.5427], ["N", 0.1667, 0.8333, 0.5427], ["N", 0.0, 0.0, 0.5427], ["N", 0.1667, 0.3333, 0.5427], ["N", 0.3333, 0.6667, 0.5427], ["N", 0.3333, 0.1667, 0.5427], ["N", 0.5, 0.5, 0.5427], ["N", 0.6667, 0.8333, 0.5427], ["N", 0.5, 0.0, 0.5427], ["N", 0.6667, 0.3333, 0.5427], ["N", 0.8333, 0.6667, 0.5427], ["N", 0.8333, 0.1667, 0.5427], ["Ga", 0.0, 0.5, 0.4999], ["Ga", 0.1667, 0.8333, 0.4999], ["Ga", 0.0, 0.0, 0.4999], ["Ga", 0.1667, 0.3333, 0.4999], ["Ga", 0.3333, 0.6667, 0.4999], ["Ga", 0.3333, 0.1667, 0.4999], ["Ga", 0.5, 0.5, 0.4999], ["Ga", 0.6667, 0.8333, 0.4999], ["Ga", 0.5, 0.0, 0.4999], ["Ga", 0.6667, 0.3333, 0.4999], ["Ga", 0.8333, 0.6667, 0.4999], ["Ga", 0.8333, 0.1667, 0.4999], ["N", 0.1667, 0.6667, 0.4859], ["N", 0.3333, 1.0, 0.4859], ["N", 0.1667, 0.1667, 0.4859], ["N", 0.3333, 0.5, 0.4859], ["N", 0.5, 0.8333, 0.4859], ["N", 0.5, 0.3333, 0.4859], ["N", 0.6667, 0.6667, 0.4859], ["N", 0.8333, 1.0, 0.4859], ["N", 0.6667, 0.1667, 0.4859], ["N", 0.8333, 0.5, 0.4859], ["N", 0.0, 0.8333, 0.4859], ["N", 1.0, 0.3333, 0.4859], ["Ga", 0.1667, 0.6667, 0.4431], ["Ga", 0.3333, 1.0, 0.4431], ["Ga", 0.1667, 0.1667, 0.4431], ["Ga", 0.3333, 0.5, 0.4431], ["Ga", 0.5, 0.8333, 0.4431], ["Ga", 0.5, 0.3333, 0.4431], ["Ga", 0.6667, 0.6667, 0.4431], ["Ga", 0.8333, 1.0, 0.4431], ["Ga", 0.6667, 0.1667, 0.4431], ["Ga", 0.8333, 0.5, 0.4431], ["Ga", 0.0, 0.8333, 0.4431], ["Ga", 1.0, 0.3333, 0.4431], ["N", 0.0, 0.5, 0.4291], ["N", 0.1667, 0.8333, 0.4291], ["N", 0.0, 0.0, 0.4291], ["N", 0.1667, 0.3333, 0.4291], ["N", 0.3333, 0.6667, 0.4291], ["N", 0.3333, 0.1667, 0.4291], ["N", 0.5, 0.5, 0.4291], ["N", 0.6667, 0.8333, 0.4291], ["N", 0.5, 0.0, 0.4291], ["N", 0.6667, 0.3333, 0.4291], ["N", 0.8333, 0.6667, 0.4291], ["N", 0.8333, 0.1667, 0.4291], ["Ga", 0.0, 0.5, 0.3863], ["Ga", 0.1667, 0.8333, 0.3863], ["Ga", 0.0, 0.0, 0.3863], ["Ga", 0.1667, 0.3333, 0.3863], ["Ga", 0.3333, 0.6667, 0.3863], ["Ga", 0.3333, 0.1667, 0.3863], ["Ga", 0.5, 0.5, 0.3863], ["Ga", 0.6667, 0.8333, 0.3863], ["Ga", 0.5, 0.0, 0.3863], ["Ga", 0.6667, 0.3333, 0.3863], ["Ga", 0.8333, 0.6667, 0.3863], ["Ga", 0.8333, 0.1667, 0.3863], ["N", 0.1667, 0.6667, 0.3723], ["N", 0.3333, 1.0, 0.3723], ["N", 0.1667, 0.1667, 0.3723], ["N", 0.3333, 0.5, 0.3723], ["N", 0.5, 0.8333, 0.3723], ["N", 0.5, 0.3333, 0.3723], ["N", 0.6667, 0.6667, 0.3723], ["N", 0.8333, 1.0, 0.3723], ["N", 0.6667, 0.1667, 0.3723], ["N", 0.8333, 0.5, 0.3723], ["N", 0.0, 0.8333, 0.3723], ["N", 1.0, 0.3333, 0.3723], ["H", 0.3333, 1.0, 0.35], ["H", 0.1667, 0.1667, 0.35], ["H", 0.3333, 0.5, 0.35], ["H", 0.5, 0.8333, 0.35], ["H", 0.6667, 0.6667, 0.35], ["H", 0.6667, 0.1667, 0.35], ["H", 0.8333, 0.5, 0.35], ["H", 0.0, 0.8333, 0.35], ["H", 1.0, 0.3333, 0.35], ["Ga", 0.0015, 0.5043, 0.0004], ["Ga", 0.1733, 0.8375, 0.0044], ["Ga", 0.0035, 0.9991, 0.0008], ["Ga", 0.1648, 0.3316, 0.9979], ["Ga", 0.3357, 0.668, 0.0029], ["Ga", 0.3364, 0.17, 0.9986], ["Ga", 0.5015, 0.5024, 0.0005], ["Ga", 0.6685, 0.8348, 0.0008], ["Ga", 0.5077, 0.0043, 0.9996], ["Ga", 0.6747, 0.3429, 0.9993], ["Ga", 0.8365, 0.6677, 0.0023], ["Ga", 0.8371, 0.1724, 0.9987], ["N", 0.1692, 0.6676, 0.0152], ["N", 0.3414, 0.0078, 0.0141], ["N", 0.169, 0.1681, 0.0133], ["N", 0.3308, 0.4969, 0.0136], ["N", 0.5035, 0.8365, 0.0154], ["N", 0.502, 0.3351, 0.0131], ["N", 0.669, 0.6681, 0.0143], ["N", 0.8373, 0.0029, 0.0128], ["N", 0.6706, 0.1726, 0.0131], ["N", 0.8373, 0.5033, 0.0159], ["N", 0.0039, 0.8358, 0.0155], ["N", 0.0034, 0.3366, 0.0134], ["Ga", 0.1663, 0.6657, 0.0577], ["Ga", 0.3357, 0.0025, 0.057], ["Ga", 0.1675, 0.1674, 0.0564], ["Ga", 0.3324, 0.4986, 0.0567], ["Ga", 0.5007, 0.8343, 0.0574], ["Ga", 0.5005, 0.3333, 0.0563], ["Ga", 0.6667, 0.6668, 0.057], ["Ga", 0.8339, 0.0008, 0.0564], ["Ga", 0.6674, 0.1678, 0.0562], ["Ga", 0.8337, 0.4998, 0.0575], ["Ga", 0.0, 0.8338, 0.0578], ["Ga", 0.0007, 0.3336, 0.0562], ["N", 0.0, 0.5, 0.0708], ["N", 0.1667, 0.8333, 0.0708], ["N", 0.0, 0.0, 0.0708], ["N", 0.1667, 0.3333, 0.0708], ["N", 0.3333, 0.6667, 0.0708], ["N", 0.3333, 0.1667, 0.0708], ["N", 0.5, 0.5, 0.0708], ["N", 0.6667, 0.8333, 0.0708], ["N", 0.5, 0.0, 0.0708], ["N", 0.6667, 0.3333, 0.0708], ["N", 0.8333, 0.6667, 0.0708], ["N", 0.8333, 0.1667, 0.0708], ["Ga", 0.0, 0.5, 0.1136], ["Ga", 0.1667, 0.8333, 0.1136], ["Ga", 0.0, 0.0, 0.1136], ["Ga", 0.1667, 0.3333, 0.1136], ["Ga", 0.3333, 0.6667, 0.1136], ["Ga", 0.3333, 0.1667, 0.1136], ["Ga", 0.5, 0.5, 0.1136], ["Ga", 0.6667, 0.8333, 0.1136], ["Ga", 0.5, 0.0, 0.1136], ["Ga", 0.6667, 0.3333, 0.1136], ["Ga", 0.8333, 0.6667, 0.1136], ["Ga", 0.8333, 0.1667, 0.1136], ["N", 0.1667, 0.6667, 0.1276], ["N", 0.3333, 1.0, 0.1276], ["N", 0.1667, 0.1667, 0.1276], ["N", 0.3333, 0.5, 0.1276], ["N", 0.5, 0.8333, 0.1276], ["N", 0.5, 0.3333, 0.1276], ["N", 0.6667, 0.6667, 0.1276], ["N", 0.8333, 1.0, 0.1276], ["N", 0.6667, 0.1667, 0.1276], ["N", 0.8333, 0.5, 0.1276], ["N", 0.0, 0.8333, 0.1276], ["N", 1.0, 0.3333, 0.1276], ["Ga", 0.1667, 0.6667, 0.1704], ["Ga", 0.3333, 1.0, 0.1704], ["Ga", 0.1667, 0.1667, 0.1704], ["Ga", 0.3333, 0.5, 0.1704], ["Ga", 0.5, 0.8333, 0.1704], ["Ga", 0.5, 0.3333, 0.1704], ["Ga", 0.6667, 0.6667, 0.1704], ["Ga", 0.8333, 1.0, 0.1704], ["Ga", 0.6667, 0.1667, 0.1704], ["Ga", 0.8333, 0.5, 0.1704], ["Ga", 0.0, 0.8333, 0.1704], ["Ga", 1.0, 0.3333, 0.1704], ["N", 0.0, 0.5, 0.1844], ["N", 0.1667, 0.8333, 0.1844], ["N", 0.0, 0.0, 0.1844], ["N", 0.1667, 0.3333, 0.1844], ["N", 0.3333, 0.6667, 0.1844], ["N", 0.3333, 0.1667, 0.1844], ["N", 0.5, 0.5, 0.1844], ["N", 0.6667, 0.8333, 0.1844], ["N", 0.5, 0.0, 0.1844], ["N", 0.6667, 0.3333, 0.1844], ["N", 0.8333, 0.6667, 0.1844], ["N", 0.8333, 0.1667, 0.1844], ["Ga", 0.0, 0.5, 0.2272], ["Ga", 0.1667, 0.8333, 0.2272], ["Ga", 0.0, 0.0, 0.2272], ["Ga", 0.1667, 0.3333, 0.2272], ["Ga", 0.3333, 0.6667, 0.2272], ["Ga", 0.3333, 0.1667, 0.2272], ["Ga", 0.5, 0.5, 0.2272], ["Ga", 0.6667, 0.8333, 0.2272], ["Ga", 0.5, 0.0, 0.2272], ["Ga", 0.6667, 0.3333, 0.2272], ["Ga", 0.8333, 0.6667, 0.2272], ["Ga", 0.8333, 0.1667, 0.2272], ["N", 0.1667, 0.6667, 0.2412], ["N", 0.3333, 1.0, 0.2412], ["N", 0.1667, 0.1667, 0.2412], ["N", 0.3333, 0.5, 0.2412], ["N", 0.5, 0.8333, 0.2412], ["N", 0.5, 0.3333, 0.2412], ["N", 0.6667, 0.6667, 0.2412], ["N", 0.8333, 1.0, 0.2412], ["N", 0.6667, 0.1667, 0.2412], ["N", 0.8333, 0.5, 0.2412], ["N", 0.0, 0.8333, 0.2412], ["N", 1.0, 0.3333, 0.2412], ["H", 0.3333, 1.0, 0.2635], ["H", 0.1667, 0.1667, 0.2635], ["H", 0.3333, 0.5, 0.2635], ["H", 0.5, 0.8333, 0.2635], ["H", 0.6667, 0.6667, 0.2635], ["H", 0.6667, 0.1667, 0.2635], ["H", 0.8333, 0.5, 0.2635], ["H", 0.0, 0.8333, 0.2635], ["H", 1.0, 0.3333, 0.2635], ["O", 0.0917, 0.9072, 0.8179], ["O", 0.19, 0.8437, 0.9635], ["O", 0.0977, 0.2846, 0.8029], ["O", 0.8277, 0.8855, 0.9044], ["O", 0.5166, 0.2622, 0.8153], ["O", 0.9135, 0.3253, 0.6922], ["O", 0.937, 0.3579, 0.8505], ["Al", 0.3618, 0.1679, 0.7584], ["Al", 0.5345, 0.1119, 0.8831], ["O", 0.711, 0.0666, 0.7566], ["Al", 0.8505, 0.5332, 0.9414], ["O", 0.5931, 0.264, 0.9037], ["Al", 0.3367, 0.8364, 0.9498], ["O", 0.6467, 0.6332, 0.861], ["O", 0.4476, 0.8583, 0.7495], ["O", 0.6677, 0.2603, 0.7432], ["Al", 0.205, 0.3051, 0.8317], ["O", 0.9978, 0.7305, 0.7378], ["O", 0.7239, 0.4337, 0.851], ["Al", 0.7321, 0.4192, 0.8894], ["Al", 0.1106, 0.2045, 0.7711], ["Al", 0.668, 0.6697, 0.7694], ["Al", 0.5517, 0.0496, 0.7444], ["Al", 0.3148, 0.7408, 0.8314], ["O", 0.9427, 0.9364, 0.6511], ["Lu", 0.6602, 0.0433, 0.6783], ["O", 0.7246, 0.5565, 0.9109], ["Lu", 0.3057, 0.0693, 0.8248], ["O", 0.6678, 0.1623, 0.8548], ["O", 0.9564, 0.2137, 0.7538], ["O", 0.6789, 0.358, 0.6553], ["O", 0.6608, 0.8564, 0.6557], ["O", 0.1199, 0.9575, 0.6909], ["O", 0.2368, 0.3247, 0.7466], ["Al", 0.1371, 0.7048, 0.8972], ["Al", 0.6771, 0.2827, 0.8275], ["Al", 0.1601, 0.1554, 0.9444], ["Al", 0.8423, 0.1828, 0.8617], ["Al", 0.844, 0.6543, 0.7194], ["O", 0.5169, 0.0518, 0.707], ["O", 0.1636, 0.7588, 0.8608], ["O", 0.8775, 0.6867, 0.9629], ["Lu", 0.0365, 0.8743, 0.7736], ["O", 0.2228, 0.5822, 0.7515], ["O", 0.1254, 0.1143, 0.9059], ["Al", 0.1034, 0.6493, 0.7436], ["Al", 0.4453, 0.8015, 0.8933], ["O", 0.2019, 0.3887, 0.8642], ["Al", 0.5028, 0.4039, 0.8011], ["O", 0.6486, 0.8218, 0.9604], ["O", 0.35, 0.6873, 0.9619], ["O", 0.3255, 0.4882, 0.7034], ["O", 0.3605, 0.9136, 0.8207], ["Al", 0.0321, 0.8265, 0.9481], ["Al", 0.6465, 0.4, 0.7327], ["Al", 0.9978, 0.2521, 0.6711], ["O", 0.7937, 0.846, 0.7658], ["O", 0.833, 0.1752, 0.9587], ["O", 0.8943, 0.7305, 0.8614], ["O", 0.0393, 0.9869, 0.9597], ["Lu", 0.4308, 0.5338, 0.8682], ["O", 0.3285, 0.1927, 0.9571], ["O", 0.3686, 0.0866, 0.8736], ["O", 0.5164, 0.3929, 0.7068], ["Al", 0.3955, 0.6862, 0.7613], ["O", 0.3038, 0.1313, 0.7223], ["Al", 0.9501, 0.0483, 0.8881], ["O", 0.4256, 0.0571, 0.7692], ["O", 0.1674, 0.5715, 0.8302], ["O", 0.7929, 0.4885, 0.705], ["Al", 0.3238, 0.4935, 0.6664], ["O", 0.4079, 0.7214, 0.86], ["Al", 0.5206, 0.3614, 0.6691], ["O", 0.4912, 0.5204, 0.9601], ["O", 0.7867, 0.2938, 0.7988], ["Al", 0.7763, 0.7172, 0.8892], ["Al", 0.8547, 0.4372, 0.6754], ["Al", 0.836, 0.0128, 0.7453], ["O", 0.4956, 0.6047, 0.7542], ["O", 0.6552, 0.5754, 0.8027], ["O", 0.3961, 0.3536, 0.8963], ["O", 0.692, 0.401, 0.9611], ["O", 0.1221, 0.6223, 0.7042], ["O", 0.1795, 0.7836, 0.7725], ["Al", 0.4057, 0.4385, 0.732], ["Al", 0.8031, 0.8858, 0.6779], ["O", 0.2094, 0.1649, 0.8483], ["Lu", 0.5135, 0.3643, 0.9345], ["O", 0.9629, 0.4574, 0.756], ["O", 0.9224, 0.6234, 0.8149], ["O", 0.7151, 0.5754, 0.7459], ["O", 0.0054, 0.5067, 0.651], ["Al", 0.761, 0.6019, 0.8359], ["O", 0.3831, 0.1963, 0.6557], ["O", 0.8875, 0.6583, 0.6514], ["O", 0.1244, 0.5381, 0.8981], ["O", 0.4994, 0.9795, 0.9593], ["O", 0.9855, 0.5056, 0.9606], ["O", 0.4946, 0.689, 0.9101], ["O", 0.3865, 0.4225, 0.8237], ["O", 0.4824, 0.3539, 0.7618], ["O", 0.8825, 0.1649, 0.9015], ["Al", 0.1068, 0.4726, 0.8626], ["O", 0.5664, 0.9802, 0.8977], ["O", 0.9063, 0.0727, 0.8531], ["O", 0.2242, 0.1251, 0.7833], ["O", 0.8469, 0.7734, 0.6949], ["O", 0.1349, 0.2932, 0.9569], ["O", 0.8643, 0.432, 0.9116], ["O", 0.0186, 0.7358, 0.9163], ["Al", 0.2832, 0.185, 0.8826], ["Lu", 0.3385, 0.0184, 0.6834], ["Al", 0.8148, 0.2604, 0.7611], ["Al", 0.0358, 0.7623, 0.8394], ["Al", 0.3593, 0.8762, 0.7823], ["Lu", 0.1027, 0.3989, 0.7264], ["O", 0.4703, 0.4795, 0.6523], ["O", 0.3049, 0.6389, 0.6533], ["Al", 0.131, 0.0935, 0.7133], ["Lu", 0.9904, 0.4739, 0.8037], ["O", 0.0256, 0.0375, 0.7463], ["O", 0.7837, 0.9809, 0.7065], ["Lu", 0.712, 0.0025, 0.9321], ["O", 0.1609, 0.3558, 0.6511], ["O", 0.0738, 0.199, 0.6972], ["O", 0.393, 0.7348, 0.7974], ["O", 0.1677, 0.812, 0.6546], ["Al", 0.9974, 0.8216, 0.6688], ["Al", 0.4948, 0.6711, 0.9477], ["O", 0.4841, 0.9953, 0.6522], ["Al", 0.1573, 0.6502, 0.6676], ["O", 0.8488, 0.1516, 0.6497], ["O", 0.3076, 0.8068, 0.9125], ["Lu", 0.9922, 0.3572, 0.9306]]}, "structure_after_r2scan": {"lattice_angstrom": [[9.567, 5.524, 0.0], [-9.567, 5.524, 0.0], [0.0, 0.0, 45.734]], "sites_fractional": [["Ga", 0.9962, 0.4976, 0.6111], ["Ga", 0.1658, 0.83, 0.613], ["Ga", 0.9899, 0.9917, 0.613], ["Ga", 0.1631, 0.3327, 0.6115], ["Ga", 0.3313, 0.6655, 0.6127], ["Ga", 0.3362, 0.1688, 0.6155], ["Ga", 0.4995, 0.5003, 0.612], ["Ga", 0.6649, 0.8349, 0.6155], ["Ga", 0.4955, 0.9972, 0.6133], ["Ga", 0.667, 0.3322, 0.6137], ["Ga", 0.8376, 0.6629, 0.6142], ["Ga", 0.8327, 0.1623, 0.6102], ["N", 0.1657, 0.665, 0.5988], ["N", 0.3294, 0.0004, 0.5999], ["N", 0.1641, 0.1627, 0.6015], ["N", 0.3326, 0.4995, 0.5988], ["N", 0.4977, 0.8305, 0.5996], ["N", 0.5005, 0.3331, 0.5996], ["N", 0.6691, 0.668, 0.6013], ["N", 0.8286, 0.9943, 0.5977], ["N", 0.6646, 0.1653, 0.5996], ["N", 0.8296, 0.495, 0.5982], ["N", 0.0018, 0.8319, 0.5988], ["N", 0.998, 0.3321, 0.5978], ["Ga", 0.1669, 0.667, 0.5563], ["Ga", 0.3325, 0.0002, 0.5571], ["Ga", 0.1665, 0.1653, 0.5576], ["Ga", 0.3335, 0.5005, 0.5563], ["Ga", 0.5004, 0.8332, 0.557], ["Ga", 0.5003, 0.333, 0.5569], ["Ga", 0.668, 0.668, 0.5577], ["Ga", 0.8325, 0.9984, 0.5561], ["Ga", 0.6661, 0.1669, 0.5568], ["Ga", 0.8324, 0.4994, 0.5563], ["Ga", 0.0004, 0.8331, 0.5567], ["Ga", 0.9998, 0.3334, 0.5558], ["N", 0.0, 0.5, 0.5427], ["N", 0.1667, 0.8333, 0.5427], ["N", 0.0, 0.0, 0.5427], ["N", 0.1667, 0.3333, 0.5427], ["N", 0.3333, 0.6667, 0.5427], ["N", 0.3333, 0.1667, 0.5427], ["N", 0.5, 0.5, 0.5427], ["N", 0.6667, 0.8333, 0.5427], ["N", 0.5, 0.0, 0.5427], ["N", 0.6667, 0.3333, 0.5427], ["N", 0.8333, 0.6667, 0.5427], ["N", 0.8333, 0.1667, 0.5427], ["Ga", 0.0, 0.5, 0.4999], ["Ga", 0.1667, 0.8333, 0.4999], ["Ga", 0.0, 0.0, 0.4999], ["Ga", 0.1667, 0.3333, 0.4999], ["Ga", 0.3333, 0.6667, 0.4999], ["Ga", 0.3333, 0.1667, 0.4999], ["Ga", 0.5, 0.5, 0.4999], ["Ga", 0.6667, 0.8333, 0.4999], ["Ga", 0.5, 0.0, 0.4999], ["Ga", 0.6667, 0.3333, 0.4999], ["Ga", 0.8333, 0.6667, 0.4999], ["Ga", 0.8333, 0.1667, 0.4999], ["N", 0.1667, 0.6667, 0.4859], ["N", 0.3333, 1.0, 0.4859], ["N", 0.1667, 0.1667, 0.4859], ["N", 0.3333, 0.5, 0.4859], ["N", 0.5, 0.8333, 0.4859], ["N", 0.5, 0.3333, 0.4859], ["N", 0.6667, 0.6667, 0.4859], ["N", 0.8333, 1.0, 0.4859], ["N", 0.6667, 0.1667, 0.4859], ["N", 0.8333, 0.5, 0.4859], ["N", 0.0, 0.8333, 0.4859], ["N", 1.0, 0.3333, 0.4859], ["Ga", 0.1667, 0.6667, 0.4431], ["Ga", 0.3333, 1.0, 0.4431], ["Ga", 0.1667, 0.1667, 0.4431], ["Ga", 0.3333, 0.5, 0.4431], ["Ga", 0.5, 0.8333, 0.4431], ["Ga", 0.5, 0.3333, 0.4431], ["Ga", 0.6667, 0.6667, 0.4431], ["Ga", 0.8333, 1.0, 0.4431], ["Ga", 0.6667, 0.1667, 0.4431], ["Ga", 0.8333, 0.5, 0.4431], ["Ga", 0.0, 0.8333, 0.4431], ["Ga", 1.0, 0.3333, 0.4431], ["N", 0.0, 0.5, 0.4291], ["N", 0.1667, 0.8333, 0.4291], ["N", 0.0, 0.0, 0.4291], ["N", 0.1667, 0.3333, 0.4291], ["N", 0.3333, 0.6667, 0.4291], ["N", 0.3333, 0.1667, 0.4291], ["N", 0.5, 0.5, 0.4291], ["N", 0.6667, 0.8333, 0.4291], ["N", 0.5, 0.0, 0.4291], ["N", 0.6667, 0.3333, 0.4291], ["N", 0.8333, 0.6667, 0.4291], ["N", 0.8333, 0.1667, 0.4291], ["Ga", 0.0, 0.5, 0.3863], ["Ga", 0.1667, 0.8333, 0.3863], ["Ga", 0.0, 0.0, 0.3863], ["Ga", 0.1667, 0.3333, 0.3863], ["Ga", 0.3333, 0.6667, 0.3863], ["Ga", 0.3333, 0.1667, 0.3863], ["Ga", 0.5, 0.5, 0.3863], ["Ga", 0.6667, 0.8333, 0.3863], ["Ga", 0.5, 0.0, 0.3863], ["Ga", 0.6667, 0.3333, 0.3863], ["Ga", 0.8333, 0.6667, 0.3863], ["Ga", 0.8333, 0.1667, 0.3863], ["N", 0.1667, 0.6667, 0.3723], ["N", 0.3333, 1.0, 0.3723], ["N", 0.1667, 0.1667, 0.3723], ["N", 0.3333, 0.5, 0.3723], ["N", 0.5, 0.8333, 0.3723], ["N", 0.5, 0.3333, 0.3723], ["N", 0.6667, 0.6667, 0.3723], ["N", 0.8333, 1.0, 0.3723], ["N", 0.6667, 0.1667, 0.3723], ["N", 0.8333, 0.5, 0.3723], ["N", 0.0, 0.8333, 0.3723], ["N", 1.0, 0.3333, 0.3723], ["H", 0.3333, 1.0, 0.35], ["H", 0.1667, 0.1667, 0.35], ["H", 0.3333, 0.5, 0.35], ["H", 0.5, 0.8333, 0.35], ["H", 0.6667, 0.6667, 0.35], ["H", 0.6667, 0.1667, 0.35], ["H", 0.8333, 0.5, 0.35], ["H", 0.0, 0.8333, 0.35], ["H", 1.0, 0.3333, 0.35], ["Ga", 0.9998, 0.5034, 0.0002], ["Ga", 0.1716, 0.8372, 0.0042], ["Ga", 0.0024, 0.9985, 0.0008], ["Ga", 0.1632, 0.3309, 0.9978], ["Ga", 0.3346, 0.6679, 0.0029], ["Ga", 0.3348, 0.1697, 0.9986], ["Ga", 0.5002, 0.5016, 0.0005], ["Ga", 0.6672, 0.8342, 0.0008], ["Ga", 0.5059, 0.0037, 0.9994], ["Ga", 0.6742, 0.3434, 0.999], ["Ga", 0.8349, 0.6667, 0.0025], ["Ga", 0.8353, 0.1709, 0.9984], ["N", 0.168, 0.6676, 0.0152], ["N", 0.3398, 0.0074, 0.0141], ["N", 0.1678, 0.1678, 0.0135], ["N", 0.3298, 0.4968, 0.0137], ["N", 0.5026, 0.8364, 0.0155], ["N", 0.501, 0.3348, 0.0131], ["N", 0.6676, 0.6675, 0.0145], ["N", 0.8362, 0.0021, 0.0129], ["N", 0.6694, 0.1724, 0.0129], ["N", 0.8365, 0.503, 0.016], ["N", 0.003, 0.8356, 0.0157], ["N", 0.0017, 0.3357, 0.0134], ["Ga", 0.1661, 0.6657, 0.0575], ["Ga", 0.3356, 0.0025, 0.0568], ["Ga", 0.1673, 0.1674, 0.0563], ["Ga", 0.3321, 0.4985, 0.0566], ["Ga", 0.5007, 0.8344, 0.0573], ["Ga", 0.5004, 0.3332, 0.0561], ["Ga", 0.6666, 0.6667, 0.057], ["Ga", 0.8338, 0.0007, 0.0562], ["Ga", 0.6672, 0.1678, 0.0559], ["Ga", 0.8336, 0.4998, 0.0574], ["Ga", 1.0, 0.8338, 0.0577], ["Ga", 0.0005, 0.3335, 0.056], ["N", 0.0, 0.5, 0.0708], ["N", 0.1667, 0.8333, 0.0708], ["N", 0.0, 0.0, 0.0708], ["N", 0.1667, 0.3333, 0.0708], ["N", 0.3333, 0.6667, 0.0708], ["N", 0.3333, 0.1667, 0.0708], ["N", 0.5, 0.5, 0.0708], ["N", 0.6667, 0.8333, 0.0708], ["N", 0.5, 0.0, 0.0708], ["N", 0.6667, 0.3333, 0.0708], ["N", 0.8333, 0.6667, 0.0708], ["N", 0.8333, 0.1667, 0.0708], ["Ga", 0.0, 0.5, 0.1136], ["Ga", 0.1667, 0.8333, 0.1136], ["Ga", 0.0, 0.0, 0.1136], ["Ga", 0.1667, 0.3333, 0.1136], ["Ga", 0.3333, 0.6667, 0.1136], ["Ga", 0.3333, 0.1667, 0.1136], ["Ga", 0.5, 0.5, 0.1136], ["Ga", 0.6667, 0.8333, 0.1136], ["Ga", 0.5, 0.0, 0.1136], ["Ga", 0.6667, 0.3333, 0.1136], ["Ga", 0.8333, 0.6667, 0.1136], ["Ga", 0.8333, 0.1667, 0.1136], ["N", 0.1667, 0.6667, 0.1276], ["N", 0.3333, 1.0, 0.1276], ["N", 0.1667, 0.1667, 0.1276], ["N", 0.3333, 0.5, 0.1276], ["N", 0.5, 0.8333, 0.1276], ["N", 0.5, 0.3333, 0.1276], ["N", 0.6667, 0.6667, 0.1276], ["N", 0.8333, 1.0, 0.1276], ["N", 0.6667, 0.1667, 0.1276], ["N", 0.8333, 0.5, 0.1276], ["N", 0.0, 0.8333, 0.1276], ["N", 1.0, 0.3333, 0.1276], ["Ga", 0.1667, 0.6667, 0.1704], ["Ga", 0.3333, 1.0, 0.1704], ["Ga", 0.1667, 0.1667, 0.1704], ["Ga", 0.3333, 0.5, 0.1704], ["Ga", 0.5, 0.8333, 0.1704], ["Ga", 0.5, 0.3333, 0.1704], ["Ga", 0.6667, 0.6667, 0.1704], ["Ga", 0.8333, 1.0, 0.1704], ["Ga", 0.6667, 0.1667, 0.1704], ["Ga", 0.8333, 0.5, 0.1704], ["Ga", 0.0, 0.8333, 0.1704], ["Ga", 1.0, 0.3333, 0.1704], ["N", 0.0, 0.5, 0.1844], ["N", 0.1667, 0.8333, 0.1844], ["N", 0.0, 0.0, 0.1844], ["N", 0.1667, 0.3333, 0.1844], ["N", 0.3333, 0.6667, 0.1844], ["N", 0.3333, 0.1667, 0.1844], ["N", 0.5, 0.5, 0.1844], ["N", 0.6667, 0.8333, 0.1844], ["N", 0.5, 0.0, 0.1844], ["N", 0.6667, 0.3333, 0.1844], ["N", 0.8333, 0.6667, 0.1844], ["N", 0.8333, 0.1667, 0.1844], ["Ga", 0.0, 0.5, 0.2272], ["Ga", 0.1667, 0.8333, 0.2272], ["Ga", 0.0, 0.0, 0.2272], ["Ga", 0.1667, 0.3333, 0.2272], ["Ga", 0.3333, 0.6667, 0.2272], ["Ga", 0.3333, 0.1667, 0.2272], ["Ga", 0.5, 0.5, 0.2272], ["Ga", 0.6667, 0.8333, 0.2272], ["Ga", 0.5, 0.0, 0.2272], ["Ga", 0.6667, 0.3333, 0.2272], ["Ga", 0.8333, 0.6667, 0.2272], ["Ga", 0.8333, 0.1667, 0.2272], ["N", 0.1667, 0.6667, 0.2412], ["N", 0.3333, 1.0, 0.2412], ["N", 0.1667, 0.1667, 0.2412], ["N", 0.3333, 0.5, 0.2412], ["N", 0.5, 0.8333, 0.2412], ["N", 0.5, 0.3333, 0.2412], ["N", 0.6667, 0.6667, 0.2412], ["N", 0.8333, 1.0, 0.2412], ["N", 0.6667, 0.1667, 0.2412], ["N", 0.8333, 0.5, 0.2412], ["N", 0.0, 0.8333, 0.2412], ["N", 1.0, 0.3333, 0.2412], ["H", 0.3333, 1.0, 0.2635], ["H", 0.1667, 0.1667, 0.2635], ["H", 0.3333, 0.5, 0.2635], ["H", 0.5, 0.8333, 0.2635], ["H", 0.6667, 0.6667, 0.2635], ["H", 0.6667, 0.1667, 0.2635], ["H", 0.8333, 0.5, 0.2635], ["H", 0.0, 0.8333, 0.2635], ["H", 1.0, 0.3333, 0.2635], ["O", 0.0819, 0.898, 0.8185], ["O", 0.1868, 0.843, 0.9634], ["O", 0.0905, 0.2798, 0.803], ["O", 0.8215, 0.8813, 0.9042], ["O", 0.5084, 0.2553, 0.8155], ["O", 0.9046, 0.3166, 0.6923], ["O", 0.9301, 0.3515, 0.8506], ["Al", 0.3553, 0.1608, 0.7588], ["Al", 0.528, 0.1075, 0.8831], ["O", 0.7021, 0.0582, 0.7565], ["Al", 0.8511, 0.5361, 0.9408], ["O", 0.5878, 0.2593, 0.9039], ["Al", 0.333, 0.8347, 0.9495], ["O", 0.6377, 0.6258, 0.8607], ["O", 0.4371, 0.8496, 0.7495], ["O", 0.6587, 0.2532, 0.7435], ["Al", 0.1975, 0.2984, 0.8318], ["O", 0.991, 0.7251, 0.7375], ["O", 0.7149, 0.4261, 0.8512], ["Al", 0.7264, 0.4145, 0.8894], ["Al", 0.1035, 0.1984, 0.7713], ["Al", 0.6605, 0.6638, 0.7697], ["Al", 0.5426, 0.0406, 0.7447], ["Al", 0.3101, 0.7329, 0.8313], ["O", 0.9373, 0.9312, 0.6511], ["Lu", 0.6594, 0.0444, 0.6793], ["O", 0.7176, 0.5524, 0.9108], ["Lu", 0.2963, 0.0606, 0.825], ["O", 0.6601, 0.1557, 0.8548], ["O", 0.9477, 0.2068, 0.7541], ["O", 0.6744, 0.3551, 0.6554], ["O", 0.6571, 0.8547, 0.6556], ["O", 0.1141, 0.953, 0.6912], ["O", 0.2291, 0.3181, 0.7468], ["Al", 0.1304, 0.6954, 0.8977], ["Al", 0.6693, 0.2765, 0.8274], ["Al", 0.1569, 0.1539, 0.9442], ["Al", 0.8344, 0.1759, 0.861], ["Al", 0.836, 0.6483, 0.7197], ["O", 0.51, 0.045, 0.7073], ["O", 0.1528, 0.7501, 0.8617], ["O", 0.8742, 0.6866, 0.9633], ["Lu", 0.0271, 0.8669, 0.7741], ["O", 0.2128, 0.5742, 0.7528], ["O", 0.1192, 0.1089, 0.906], ["Al", 0.0944, 0.6424, 0.7441], ["Al", 0.4399, 0.7968, 0.8932], ["O", 0.1941, 0.3816, 0.8642], ["Al", 0.4953, 0.3973, 0.8013], ["O", 0.6453, 0.8196, 0.9607], ["O", 0.3488, 0.6871, 0.9622], ["O", 0.3202, 0.4848, 0.7042], ["O", 0.3501, 0.904, 0.8211], ["Al", 0.0277, 0.824, 0.9479], ["Al", 0.639, 0.3938, 0.7333], ["Al", 0.9945, 0.2481, 0.6714], ["O", 0.7869, 0.8398, 0.7657], ["O", 0.8293, 0.1683, 0.9586], ["O", 0.886, 0.7227, 0.862], ["O", 0.0369, 0.9854, 0.9599], ["Lu", 0.4224, 0.5263, 0.8684], ["O", 0.3252, 0.1923, 0.9575], ["O", 0.3615, 0.0811, 0.874], ["O", 0.5101, 0.388, 0.7073], ["Al", 0.3874, 0.6787, 0.7616], ["O", 0.2983, 0.1258, 0.7227], ["Al", 0.9447, 0.043, 0.8873], ["O", 0.4183, 0.0495, 0.7696], ["O", 0.1609, 0.5658, 0.8304], ["O", 0.7857, 0.4828, 0.7051], ["Al", 0.3206, 0.4908, 0.6672], ["O", 0.4017, 0.7145, 0.8603], ["Al", 0.5164, 0.3583, 0.6697], ["O", 0.4875, 0.5181, 0.9603], ["O", 0.7787, 0.2849, 0.799], ["Al", 0.7655, 0.7114, 0.8888], ["Al", 0.8497, 0.4319, 0.676], ["Al", 0.8289, 0.0064, 0.7458], ["O", 0.4881, 0.5979, 0.7544], ["O", 0.6478, 0.5685, 0.8028], ["O", 0.388, 0.3474, 0.8969], ["O", 0.6908, 0.4026, 0.9611], ["O", 0.1156, 0.6153, 0.7046], ["O", 0.1707, 0.777, 0.7729], ["Al", 0.3985, 0.4318, 0.7326], ["Al", 0.7974, 0.8815, 0.678], ["O", 0.2007, 0.158, 0.8486], ["Lu", 0.511, 0.362, 0.9342], ["O", 0.952, 0.4491, 0.7555], ["O", 0.9135, 0.6128, 0.8155], ["O", 0.7084, 0.5692, 0.7463], ["O", 0.0012, 0.5018, 0.6515], ["Al", 0.7534, 0.5944, 0.8359], ["O", 0.3789, 0.1942, 0.6558], ["O", 0.8866, 0.6558, 0.6514], ["O", 0.1193, 0.5299, 0.8983], ["O", 0.4947, 0.9778, 0.9594], ["O", 0.9819, 0.5016, 0.9607], ["O", 0.493, 0.6878, 0.9103], ["O", 0.3788, 0.4157, 0.8239], ["O", 0.4746, 0.3472, 0.7621], ["O", 0.8775, 0.1597, 0.9011], ["Al", 0.0995, 0.466, 0.8626], ["O", 0.5593, 0.9756, 0.898], ["O", 0.8971, 0.0649, 0.8526], ["O", 0.2172, 0.1191, 0.7836], ["O", 0.8387, 0.7666, 0.6948], ["O", 0.1308, 0.2904, 0.9573], ["O", 0.8579, 0.4269, 0.9117], ["O", 0.0099, 0.7198, 0.918], ["Al", 0.2766, 0.1795, 0.8826], ["Lu", 0.333, 0.0145, 0.6837], ["Al", 0.805, 0.2524, 0.7612], ["Al", 0.0266, 0.7522, 0.8398], ["Al", 0.3507, 0.8682, 0.7826], ["Lu", 0.0943, 0.3922, 0.727], ["O", 0.4666, 0.4767, 0.6527], ["O", 0.3003, 0.6347, 0.6536], ["Al", 0.1253, 0.0887, 0.7138], ["Lu", 0.9861, 0.4636, 0.8033], ["O", 0.0191, 0.0324, 0.7465], ["O", 0.7792, 0.9763, 0.7067], ["Lu", 0.7093, 0.9969, 0.9311], ["O", 0.158, 0.3535, 0.6516], ["O", 0.0694, 0.1946, 0.6974], ["O", 0.3886, 0.7293, 0.7975], ["O", 0.1658, 0.809, 0.655], ["Al", 0.9915, 0.8177, 0.6694], ["Al", 0.4924, 0.6692, 0.9477], ["O", 0.4844, 0.998, 0.6523], ["Al", 0.153, 0.6462, 0.6682], ["O", 0.8482, 0.1481, 0.6495], ["O", 0.3014, 0.7995, 0.9126], ["Lu", 0.9862, 0.3522, 0.9302]]}, "definitions": "The barrier for holes is the channel's valence edge less the insulator's, and that for electrons is the insulator's conduction edge less the channel's. By our own rule, the glass's valence edge passes over one filled level for every 20 anions, which in oxides usually puts it 0.2 to 0.7 eV under the highest, and with nitrogen can put it further. Its conduction edge passes over up to as many empty levels that are spread over fewer than ten atoms.", "run_times": ["r²SCAN and HSE06 on the channel's crystal (4 atoms): 11 s on 16 vCPUs (Intel Xeon).", "melt, quench and vibrations of the glass with PET-MAD, 6 runs (115 atoms): 2,633 to 2,758 s each on 4 vCPUs (AMD EPYC).", "r²SCAN relaxation of the glass in the DFT code, 6 runs (115 atoms): 88 to 269 s each on 16 vCPUs (AMD EPYC).", "levels of the glass in the DFT code, once with HSE06 and twice with dielectric-dependent PBE0, 6 runs (115 atoms): 212 to 676 s each on 16 vCPUs (AMD EPYC, Intel Xeon).", "melt and quench of the insulator on the channel with PET-MAD, 10 runs (302 atoms): 816 to 1,777 s each on 16 vCPUs (AMD EPYC, Intel Xeon).", "r²SCAN relaxation of the stack in the DFT code, 10 runs (392 atoms): 327 to 624 s each on 16 vCPUs (AMD EPYC, Intel Xeon)."]}